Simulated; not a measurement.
{"formula": "CsGa7", "space_group": "R-3m", "property": "optical response and colour of a metal", "method": {"name": "r²SCAN", "program": "dft", "known_error": "In our tests on 21 metals, its reflectance near 633 nm missed the measured one by 4 percentage points in the median, but by 19 to 28 in copper, TiN and AuAl₂, and in an earlier test by 38 in VN."}, "notes": ["The spectrum is that of independent particles, without local fields or spin–orbit coupling. The free electrons' damping isn't calculated, but taken as 0.1 eV. The transitions between bands are smeared by 0.1 eV, and their lifetimes, which would smooth peaks and dips, are left out.", "A reflectance is a flat surface's at normal incidence, and the colour is that of its mirror reflection in daylight. They and ε are means over polarisations. The film is free-standing and has that mean ε, and the sunlight is AM1.5G. The sphere is far smaller than the wavelength, and a value for a range is a mean over photon energy.", "The lowest plasmon is taken as the first energy at which ε₁ rises through zero with an ε₂ under 2, or under 5 if that zero is sharp. The strongest peak of energy loss can lie far higher. Over 8 eV ε₁ often grazes zero, so the plasmon can be many eV wide, and another zero could have counted. Its energy hasn't been tested against measurement."], "structure": {"cell": {"a": 6.644, "c": 28.889}, "sites": [["Cs", "6c", 0, 0, 0.1936], ["Ga", "6c", 0, 0, 0.4549], ["Ga", "18h", 0.1329, 0.8671, 0.6848], ["Ga", "18h", 0.1396, 0.8604, 0.0752]], "relaxed_in": "r²SCAN", "starting_structure": "a measured one from the Crystallography Open Database"}, "values": {"unscreened_plasma_energy_of_free_electrons_eV": 2.48, "least_unscreened_plasma_energy_over_polarisations_eV": 0.91, "polarisation_of_plasmon_and_onset": "across c", "lowest_plasmon_eV": 10.8, "interband_onset_eV": null, "reflectance_percent": {"450 nm": 63, "550 nm": 61, "633 nm": 59, "650 nm": 59}, "permittivity_at_633_nm": {"ε1": 7.0, "ε2": 34}, "interband_ε2": {"0.5 eV": 6.9, "0.75 eV": 8.1, "1 eV": 24, "1.25 eV": 28, "1.5 eV": 40, "2 eV": 32, "3 eV": 21, "5 eV": 4.8}, "colour_CIELAB": {"L*": 82, "a*": -1, "b*": -3, "C*": 3}, "sunlight_absorbed_by_an_opaque_piece_percent": 42, "daylight_through_a_10_nm_film_percent": 13, "width_of_hyperbolic_range_eV": 0.01, "absorption_of_a_small_sphere_in_water_um2_per_um3": {"400 to 700 nm": 8.2, "700 to 1350 nm": 2.2}, "mean_interband_ε2_from_800_to_2500_nm": 22}, "ground_state": {"method": "r²SCAN", "program": "dft", "energy_above_hull_meV_per_atom": 0, "magnetic_order": "none"}, "notes_on_the_results": {"notes": ["The free electrons' plasma energy is 2.48 eV (3.0 across c and 0.9 along c). The plasmon is given for light polarised across c, where the crystal conducts best. That polarisation's ε₁ first rises through zero at 0.47 eV, but with an ε₂ of 19 that is too damped to count as a plasmon. The lowest zero that is sharp, or has little loss, is the plasmon at 10.80 eV.", "Up to 8 eV, the mean ε₂ of the transitions between bands has a local peak of 40 at 1.5 eV. For light polarised across c, the ε₂ of the transitions between bands is already over 1 at 0.3 eV, the lowest energy that is looked at, so no onset is given. A clear window, in which it stays under 1 just above the plasmon, is looked for only where the plasmon lies under 5 eV.", "At 633 nm, by axis, ε is 1.9 + 39i across c and 17 + 23i along c. Depending on the polarisation, it reflects 63% across c and 51% along c, a contrast of 12 points.", "The absorption of a small sphere of it in water has no strong, clear peak between 0.5 and 5 eV, but rises to 75 μm² per μm³ by 5 eV. The sphere's plasmon needs ε₁ near −3.5 and a small ε₂.", "From 2.19 eV to 3.35 eV, ε₁ is negative for one polarisation and positive for another, and that is the widest of several such stretches. But to count as hyperbolic it has to be larger in size than ε₂ in both, and no such range is 0.05 eV wide. Within that stretch it comes nearest at 2.68 eV, where ε is −12 + 26i across c and 12 + 24i along c."]}, "run_times": {"this_property": ["r²SCAN single point with independent-particle optics (16 atoms, 196 k-points, 103 empty bands): 55 min on 16 vCPUs (AMD EPYC)."]}}